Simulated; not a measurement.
{"formula": "Ca3ZnO4", "space_group": "Pmn2_1", "property": "piezoelectric response", "method": {"name": "r²SCAN, from the Berry phases and stresses of strained cells, the Born charges and the vibrations at Γ, at 0 K", "program": "dft", "known_error": "In our tests of r²SCAN on three crystals like wurtzite, d₃₃ was 2 to 20% from the measured one, and a soft crystal's coefficients, or those whose electrons' and atoms' parts largely cancel, can be much further off."}, "notes": ["The coefficients are the independent ones of one domain, in Voigt's notation, with x along a and y in the plane of a and b. e is for a held strain, and d for a free crystal. Both change sign in the inverted crystal.", "The remaining notes are on the crystal's structure and ground state.", "The gap in r²SCAN is typically 20 to 30% too narrow, by our tests."], "caution": "The crystal's structure or ground state is in some doubt; see the notes after the results.", "values": {"largest_longitudinal_e_C_per_m2": 1.72, "largest_longitudinal_d_pC_per_N": 15.1, "largest_shear_d_pC_per_N": 15.2, "size_of_hydrostatic_d_pC_per_N": 7.0, "largest_longitudinal_g_mV_m_per_N": 97.6, "largest_thickness_coupling_k2_percent": 13.7, "largest_shear_thickness_coupling_k2_percent": 9.7, "largest_clamped_film_e31f_C_per_m2": 0.81, "largest_harvesting_figure_GPa": 5.9, "e_C_per_m2": {"e15": 0.07, "e24": 0.06, "e31": 0.13, "e32": 0.1, "e33": -1.72}, "d_pC_per_N": {"d15": 1.2, "d24": 1.1, "d31": 4.4, "d32": 3.8, "d33": -15.1}, "elastic_constants_GPa": {"C11": 137, "C12": 108, "C13": 58.0, "C22": 136, "C23": 58.2, "C33": 145, "C44": 57.0, "C55": 57.7, "C66": 11.4}}, "structure": {"cell": {"a": 7.629, "b": 6.614, "c": 4.788}, "sites": [["Ca", "2a", 0, 0.145, 0], ["Ca", "4b", 0.2483, 0.3285, 0.5002], ["Zn", "2a", 0, 0.8238, 0.4704], ["O", "2a", 0, 0.1318, 0.5076], ["O", "2a", 0, 0.819, 0.0384], ["O", "4b", 0.2354, 0.6782, 0.5083]], "relaxed_in": "r²SCAN", "starting_structure": "a calculated one from the Alexandria database"}, "ground_state": {"method": "r²SCAN", "program": "dft", "energy_above_hull_meV_per_atom": 122, "magnetic_order": "none"}, "notes_on_the_results": {"notes": ["The longitudinal e is largest in size along c, at −1.72 C/m². Of that, +0.08 comes from the electrons with the atoms held, and −1.80 from the atoms' shifts, to which the vibration at 250 cm⁻¹ (72% O and 28% Ca, by kinetic energy) gives −1.62.", "A plate's most nearly longitudinal thickness vibration has a coupling k² of up to 13.7%, with the plate's normal along c. Along it, the static permittivity with the cell held is 14.5, and the stiffness against stretching is 145 GPa. A shear thickness vibration's k² is up to 9.7%, with the normal along (x, y, z) = (0.62, 0.00, 0.79). Its motion is along (x, y, z) = (0.81, 0.00, −0.59), with an e of 0.69 C/m² in size and a stiffness at zero field of 42.5 GPa. The static permittivity along that normal is 11.9.", "In a film that its substrate holds in the plane, the transverse coefficient e₃₁,f, which is the charge on its faces for a stretch in the plane, is up to 0.81 C/m² in size, with the film's normal along c. With that normal, e₃₁,f is +0.81 C/m² for a stretch along (x, y, z) = (1.00, 0.00, 0.00), against +0.79 for one across that. Of the +0.81, −0.09 comes from the electrons with the atoms held, and +0.90 from the atoms' shifts, to which the vibration at 250 cm⁻¹ (72% O and 28% Ca, by kinetic energy) gives +0.77. The harvesting figure e₃₁,f²/ε is up to 5.9 GPa, with the normal along (x, y, z) = (0.88, 0.00, 0.48), where e₃₁,f is 0.70 C/m² in size and the film's relative permittivity is 9.4.", "In size, the largest longitudinal d is 15.1 pC/N, along c. The largest voltage coefficient g of a plate with electrodes on its faces, which is d over the free crystal's permittivity, both along its normal, is 97.6 mV m/N, along c. The largest shear coefficient of any cut is 15.2 pC/N in size, with the field along (x, y, z) = (0.57, 0.00, 0.82), and the shear in a plane that contains the field. The hydrostatic coefficient, which is the polarisation that an equal pressure on all sides gives, is 7.0 pC/N in size. For a field along the polar axis, in whichever sense gives the larger result, the least of the three principal strain coefficients is −4.4 pC/N.", "The remaining notes are on the crystal's structure and ground state.", "Another structure of this formula, one built by analogy with a form of Ca₃CdO₄, in space group Cmmm, lies 36 meV per atom below the crystal."]}, "run_times": {"this_property": ["r²SCAN DFPT Γ-point phonons, permittivity and Born charges with their ground state (16 atoms, 54 k-points, further k-points of its own for the field's response): 62 s on 16 vCPUs (Intel Xeon).", "r²SCAN single point with Berry-phase polarisation, 7 runs (16 atoms, 96 k-points): 29 to 36 s each on 4 vCPUs (Intel Xeon), summing to 3.9 min.", "Together these used 32 vCPU-minutes."]}}